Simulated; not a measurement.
{"formula": "TiCoZnAl", "space_group": "F-43m", "property": "Bader charges", "method": {"name": "r²SCAN, with Bader's analysis of the density", "program": "our DFT code", "known_error": "In our tests on over 100 crystals, our DFT code's and VASP's mean charges of an element differed by 0.01 e in the median, and by about 0.3 e at most, in perchlorates, where our DFT code's match a calculation with all the electrons."}, "notes": ["A Bader charge is not an oxidation state: in a salt it's usually smaller, and in an alloy it also counts how the atoms share the space.", "Our own script averages the atoms' charges, and gives any maximum of the density on a bond between two like atoms of a non-metal or metalloid to those atoms.", "Electrons between the atoms, as in an electride, count as an atom's unless the density has a maximum there.", "The remaining notes are on the crystal's structure and ground state.", "r²SCAN puts the magnetic metals Cr, Fe and Co too low in energy beside many of their compounds, so one that has been made can seem unstable, most of all where that element is among its competing phases.", "r²SCAN can give a metal moments that are too large, or that the real one lacks, and can choose the wrong order."], "caution": "The crystal's structure or ground state is in some doubt; see the notes after the results.", "structure": {"cell": {"a": 5.966}, "sites": [["Ti", "4a", 0, 0, 0], ["Co", "4c", 0.25, 0.25, 0.25], ["Zn", "4d", 0.75, 0.75, 0.75], ["Al", "4b", 0.5, 0.5, 0.5]], "relaxed_in": "r²SCAN", "starting_structure": "a calculated one from the Open Quantum Materials Database"}, "values": {"mean_charges_e": {"Ti": 1.26, "Co": -1.73, "Zn": -0.93, "Al": 1.39}, "mean_basin_volumes_Å3": {"Ti": 10.1, "Co": 18.7, "Zn": 16.2, "Al": 8.2}}, "ground_state": {"method": "r²SCAN", "program": "our DFT code", "energy_above_hull_meV_per_atom": 100, "magnetic_order": "antiferromagnetic"}, "notes_on_the_results": {"notes": ["The remaining notes are on the crystal's structure and ground state.", "In its magnetic order, a distortion strains the crystal by up to 0.3%, which is averaged out in the structure that is given."]}, "run_times": {"this_property": ["Our DFT code, r²SCAN single point with Bader charges (8 atoms, 2,048 k-points, spin-polarised): 56 s on 16 vCPUs (AMD EPYC)."]}}